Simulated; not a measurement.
{"formula": "K3NbO(HF2)F5", "space_group": "C2/c", "property": "Raman spectrum", "method": {"name": "harmonic modes at Γ, from force constants, Born charges and Raman tensors by perturbation theory in r²SCAN, with Placzek's formula for a powder's areas at 532 nm and 300 K, off resonance", "program": "The DFT code, with our own scripts for the modes, their symmetries and their areas", "known_error": "In our tests on 40 insulators, half of 110 measured Raman lines were met within 1.4%, and nine in ten within 7%; none of those crystals had an imaginary mode at Γ."}, "notes": ["Strongest means of largest area. Widths aren't calculated, and a narrow line may stand taller.", "A mode whose frequency is imaginary or zero has no Raman strength.", "Only a few kinds of bond are examined in naming a mode's motion, so it may also stretch others.", "A negative frequency is an imaginary one.", "Wavevectors q are in the reciprocal axes of the conventional cell.", "The remaining notes are on the crystal's structure and ground state.", "In a wide-gap oxide of Ti, V, Nb, Ta, Mo or W, the gap in r²SCAN is typically 0 to 15% below the measured edge of absorption, by our tests."], "caution": "Some of these results are doubtful; see the notes after them.", "values": {"lines_allowed_by_symmetry": 36, "strongest_line_cm-1": null, "strongest_line_percent_of_area": null, "strongest_line_efficiency_1e-9_per_cm_per_sr": null, "total_efficiency_1e-9_per_cm_per_sr": null, "lines": [{"frequency_cm-1": -35, "symmetry": "Bg", "area_percent_of_strongest": null, "kinetic_energy_and_motion": "F 58%, K 37%"}, {"frequency_cm-1": 48, "symmetry": "Ag", "area_percent_of_strongest": null, "kinetic_energy_and_motion": "F 59%, Nb 20%, K 18%"}, {"frequency_cm-1": 56, "symmetry": "Bg", "area_percent_of_strongest": null, "kinetic_energy_and_motion": "Nb 35%, K 27%, F 24%"}, {"frequency_cm-1": 67, "symmetry": "Ag", "area_percent_of_strongest": null, "kinetic_energy_and_motion": "F 56%, K 41%"}, {"frequency_cm-1": 69, "symmetry": "Bg", "area_percent_of_strongest": null, "kinetic_energy_and_motion": "F 44%, Nb 43%"}, {"frequency_cm-1": 75, "symmetry": "Ag", "area_percent_of_strongest": null, "kinetic_energy_and_motion": "F 50%, K 25%, Nb 21%"}, {"frequency_cm-1": 85, "symmetry": "Bg", "area_percent_of_strongest": null, "kinetic_energy_and_motion": "F 70%, O 19%"}, {"frequency_cm-1": 90, "symmetry": "Bg", "area_percent_of_strongest": null, "kinetic_energy_and_motion": "K 71%, F 22%"}, {"frequency_cm-1": 102, "symmetry": "Bg", "area_percent_of_strongest": null, "kinetic_energy_and_motion": "K 65%, F 28%"}, {"frequency_cm-1": 106, "symmetry": "Ag", "area_percent_of_strongest": null, "kinetic_energy_and_motion": "F 55%, K 45%"}, {"frequency_cm-1": 109, "symmetry": "Bg", "area_percent_of_strongest": null, "kinetic_energy_and_motion": "F 60%, K 31%"}, {"frequency_cm-1": 122, "symmetry": "Bg", "area_percent_of_strongest": null, "kinetic_energy_and_motion": "K 59%, F 24%, O 16%"}, {"frequency_cm-1": 123, "symmetry": "Ag", "area_percent_of_strongest": null, "kinetic_energy_and_motion": "K 70%, F 27%"}, {"frequency_cm-1": 132, "symmetry": "Bg", "area_percent_of_strongest": null, "kinetic_energy_and_motion": "K 47%, F 44%"}, {"frequency_cm-1": 137, "symmetry": "Bg", "area_percent_of_strongest": null, "kinetic_energy_and_motion": "F 58%, K 40%"}, {"frequency_cm-1": 144, "symmetry": "Ag", "area_percent_of_strongest": null, "kinetic_energy_and_motion": "K 74%, F 25%"}, {"frequency_cm-1": 156, "symmetry": "Bg", "area_percent_of_strongest": null, "kinetic_energy_and_motion": "F 48%, K 46%"}, {"frequency_cm-1": 179, "symmetry": "Ag", "area_percent_of_strongest": null, "kinetic_energy_and_motion": "K 86%"}, {"frequency_cm-1": 179, "symmetry": "Bg", "area_percent_of_strongest": null, "kinetic_energy_and_motion": "F 63%, K 27%"}, {"frequency_cm-1": 201, "symmetry": "Ag", "area_percent_of_strongest": null, "kinetic_energy_and_motion": "F 78%, K 22%"}, {"frequency_cm-1": 204, "symmetry": "Ag", "area_percent_of_strongest": null, "kinetic_energy_and_motion": "F 83%, K 17%"}, {"frequency_cm-1": 218, "symmetry": "Bg", "area_percent_of_strongest": null, "kinetic_energy_and_motion": "F 77%, K 20%; turns HF₂ groups"}, {"frequency_cm-1": 253, "symmetry": "Bg", "area_percent_of_strongest": null, "kinetic_energy_and_motion": "F 66%, Nb 17%"}, {"frequency_cm-1": 253, "symmetry": "Ag", "area_percent_of_strongest": null, "kinetic_energy_and_motion": "F 98%"}, {"frequency_cm-1": 268, "symmetry": "Bg", "area_percent_of_strongest": null, "kinetic_energy_and_motion": "F 51%, O 24%, Nb 18%"}, {"frequency_cm-1": 275, "symmetry": "Ag", "area_percent_of_strongest": null, "kinetic_energy_and_motion": "F 70%, Nb 22%"}, {"frequency_cm-1": 295, "symmetry": "Bg", "area_percent_of_strongest": null, "kinetic_energy_and_motion": "F 51%, O 45%"}, {"frequency_cm-1": 301, "symmetry": "Bg", "area_percent_of_strongest": null, "kinetic_energy_and_motion": "F 70%, O 28%"}, {"frequency_cm-1": 421, "symmetry": "Ag", "area_percent_of_strongest": null, "kinetic_energy_and_motion": "F 91%"}, {"frequency_cm-1": 490, "symmetry": "Ag", "area_percent_of_strongest": null, "kinetic_energy_and_motion": "F 100%"}, {"frequency_cm-1": 512, "symmetry": "Bg", "area_percent_of_strongest": null, "kinetic_energy_and_motion": "F 71%, Nb 28%"}, {"frequency_cm-1": 552, "symmetry": "Bg", "area_percent_of_strongest": null, "kinetic_energy_and_motion": "F 71%, Nb 29%"}, {"frequency_cm-1": 586, "symmetry": "Ag", "area_percent_of_strongest": null, "kinetic_energy_and_motion": "F 94%"}, {"frequency_cm-1": 658, "symmetry": "Bg", "area_percent_of_strongest": null, "kinetic_energy_and_motion": "F 100%; stretches H–F symmetrically"}, {"frequency_cm-1": 661, "symmetry": "Ag", "area_percent_of_strongest": null, "kinetic_energy_and_motion": "F 100%; stretches H–F symmetrically"}, {"frequency_cm-1": 918, "symmetry": "Ag", "area_percent_of_strongest": null, "kinetic_energy_and_motion": "O 85%; stretches Nb–O"}], "optical_modes_by_where_symmetry_allows_them": {"Raman": "16Ag + 20Bg", "infrared": "18Au + 21Bu"}, "mean_electronic_permittivity": 2.07}, "structure": {"cell": {"a": 8.86, "b": 13.758, "c": 6.832, "beta": 92.94}, "sites": [["K", "4e", 0, 0.1459, 0.25], ["K", "8f", 0.2224, 0.3965, 0.2183], ["Nb", "4e", 0, 0.6707, 0.25], ["O", "4e", 0, 0.5438, 0.25], ["H", "4a", 0, 0, 0], ["F", "4e", 0, 0.822, 0.25], ["F", "8f", 0.0341, 0.3128, 0.4691], ["F", "8f", 0.1267, 0.0111, 0.4994], ["F", "8f", 0.2166, 0.3114, 0.8133]], "relaxed_in": "r²SCAN", "starting_structure": "a calculated one from the Materials Project"}, "ground_state": {"method": "r²SCAN", "program": "dft", "energy_above_hull_meV_per_atom": 16, "magnetic_order": "none"}, "notes_on_the_results": {"notes": ["Its lines under 50 cm⁻¹ aren't counted among the strongest, in the shares or in the efficiencies. They lie close to the laser's own line, and their areas go nearly as the inverse square of an unsure frequency. As calculated, and in percent of the strongest line above 50 cm⁻¹, the area is 3 at 48 cm⁻¹.", "By the unsettled areas, the line of largest area above 50 cm⁻¹, at 918 cm⁻¹ and of symmetry Ag, has an efficiency of 38.5 × 10⁻⁹ per cm and steradian, and 32% of the area of all the lines above 50 cm⁻¹. Together, they have 119 × 10⁻⁹ per cm and steradian.", "No strongest line or area counts as a value, since the structure is unstable as calculated.", "In the vibration at 918 cm⁻¹, with the largest move of an atom taken as 0.1 Å, the first-order changes of length include +0.12 Å for Nb–O (1.75 Å long) and −0.07 Å for K–O (2.84 Å long).", "For the three strongest lines above 50 cm⁻¹ by the unsettled areas, the sites with at least 15% of the kinetic energy are: O (85%) in the Ag line at 918 cm⁻¹; F4 (51%) and F2 (38%) in the Ag line at 586 cm⁻¹; O (45%) and F2 (32%) in the Bg line at 295 cm⁻¹. An element's sites are numbered in the structure's order.", "An imaginary frequency means that in r²SCAN the crystal would distort along that vibration. Moving the atoms along the vibration at 46i cm⁻¹ would lower the space group to Cc.", "An imaginary mode, Bu at 46i cm⁻¹, isn't Raman-active, and so isn't among the lines.", "Its harmonic spectrum, by frozen waves, has a mode of 47i cm⁻¹ at q = (1/2, 1/2, 0), so the crystal may distort at 0 K, and all of this is for the undistorted structure."]}, "run_times": {"this_property": ["r²SCAN DFPT Γ-point phonons, permittivity and Born charges with their ground state (26 atoms, 24 k-points, further k-points of its own for the field's response): 58 s on 16 vCPUs (AMD EPYC).", "r²SCAN DFPT Raman tensors and χ⁽²⁾ with their ground state (26 atoms, 12 k-points, further k-points of its own for the field's response): 73 s on 16 vCPUs (Intel Xeon).", "Together these used 35 vCPU-minutes."]}}